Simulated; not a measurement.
{"formula": "C6H10INO2", "space_group": "P-1", "property": "spin–orbit splittings at the band edges", "method": {"name": "r²SCAN with spin–orbit coupling", "program": "dft", "known_error": "In our tests on 11 semiconductors with no atom heavier than tellurium, r²SCAN's split-off energies were typically 5% under the measured ones (in Carrier and Wei, arXiv:cond-mat/0403409), while its gaps are usually too narrow, and its spin splittings have had only one test against measurement (Sakano et al., arXiv:1205.3005)."}, "notes": ["The bands, and so the gap, were made self-consistent with spin–orbit coupling, with no atom moved.", "The crystal has an inversion, which with time reversal keeps every level twofold, so no band's spins are split.", "Coordinates of k are in the reciprocal axes of the conventional cell.", "The remaining notes are on the crystal's structure and ground state.", "In a crystal of molecules, the gap in r²SCAN+rVV10 was typically 35 to 45% narrower than by G₀W₀ in our tests.", "With spin–orbit coupling a gap in r²SCAN+rVV10 is usually too narrow, so it needn't be nearer the real one than the gap without."], "structure": {"cell": {"a": 5.821, "b": 6.458, "c": 11.766, "alpha": 101.34, "beta": 91.92, "gamma": 114.35}, "sites": [["C", "2i", 0.0135, 0.1669, 0.2937], ["C", "2i", 0.0376, 0.7088, 0.7957], ["C", "2i", 0.0785, 0.9659, 0.2403], ["C", "2i", 0.1268, 0.3164, 0.4951], ["C", "2i", 0.2223, 0.9159, 0.6388], ["C", "2i", 0.2412, 0.8681, 0.8958], ["H", "2i", 0.0775, 0.5656, 0.7499], ["H", "2i", 0.0781, 0.1702, 0.8228], ["H", "2i", 0.1154, 0.8879, 0.3089], ["H", "2i", 0.1872, 0.9937, 0.9506], ["H", "2i", 0.2464, 0.0282, 0.1954], ["H", "2i", 0.2847, 0.7678, 0.9505], ["H", "2i", 0.3223, 0.1055, 0.6567], ["H", "2i", 0.352, 0.8392, 0.6554], ["H", "2i", 0.3947, 0.4172, 0.3841], ["H", "2i", 0.4153, 0.9678, 0.8613], ["O", "2i", 0.123, 0.8304, 0.5164], ["O", "2i", 0.2505, 0.4165, 0.5917], ["N", "2i", 0.205, 0.3314, 0.3899], ["I", "2i", 0.3118, 0.4776, 0.1305]], "relaxed_in": "r²SCAN+rVV10", "starting_structure": "a measured one from the Crystallography Open Database"}, "values": {"r²SCAN_gap_without_the_coupling_eV": 3.98, "r²SCAN_gap_with_the_coupling_eV": 3.86, "valence_top_at": "near k = (0.42, −0.53, 0.53)", "conduction_bottom_at": "zone-boundary point k = (0.5, −0.5, 0)", "valence_spin_splitting_meV": 0, "valence_spin_splitting_coefficient_α_eV_Å": 0, "conduction_spin_splitting_meV": 0, "conduction_spin_splitting_coefficient_α_eV_Å": 0}, "ground_state": {"method": "r²SCAN+rVV10", "program": "dft", "energy_above_hull_meV_per_atom": 184, "magnetic_order": "none"}, "notes_on_the_results": {"notes": ["Without the coupling, neither edge is a threefold level that lies clear of the other bands, so no split-off energy is given.", "The remaining notes are on the crystal's structure and ground state.", "Its volume ends 7% smaller than in the measured structure from which it began. The calculation leaves out thermal and zero-point expansion."]}, "run_times": {"this_property": ["r²SCAN single point, 2 runs (40 atoms): 5 s (24 k-points) and 15 s (120 k-points) on 16 vCPUs (AMD EPYC).", "r²SCAN single point with band energies, 2 runs (40 atoms, 24 k-points): 10 s (bands at 45 k-points) and 17 s (bands at 108 k-points) on 16 vCPUs (AMD EPYC).", "r²SCAN+SOC single point with band energies (40 atoms, 24 k-points, with a search for the band edges over many further k-points): 19 s on 16 vCPUs (AMD EPYC).", "Together these used 18 vCPU-minutes."]}}